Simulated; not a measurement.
{"formula": "Y2CrO6", "space_group": "I-42m", "property": "infrared spectrum", "method": {"name": "r²SCAN, from the harmonic vibrations at Γ and the Born charges", "program": "dft", "known_error": "In our tests of r²SCAN on 200 measured infrared and Raman lines of 41 crystals, half of the frequencies were within 1.6% and nine in ten within 7%, soft ones worst, but no intensity was compared with a measurement."}, "notes": ["By symmetry, the optical modes are 3A1 + 2B1, seen in Raman spectra alone; 4B2 + 7E, seen in both Raman and infrared spectra; and A2, seen in neither.", "Only a few kinds of bond are examined in naming a mode's motion, so it may also stretch others.", "The lines are at their harmonic, transverse frequencies. Stability away from Γ wasn't calculated. Intensities are areas, averaged over directions and for a mole of the formula as it's written. A relative one has the largest as 100, and is null where symmetry forbids the line. Brackets give the direction of the field that is absorbed. Only the main shares of the kinetic energy are given.", "The remaining notes are on the crystal's structure and ground state.", "In a chromate or an alkali metal's vanadate, the gap in r²SCAN can be too wide, as four were by 15 to 23% in our tests."], "caution": "The crystal's structure or ground state is in some doubt; see the notes after the results.", "structure": {"cell": {"a": 4.058, "c": 14.784}, "sites": [["Y", "4e", 0, 0, 0.3192], ["Cr", "2a", 0, 0, 0], ["O", "4d", 0, 0.5, 0.25], ["O", "8i", 0.2285, 0.2285, 0.0661]], "relaxed_in": "r²SCAN", "starting_structure": "a calculated one, made by putting other elements into a structure from the Materials Project or the Crystallography Open Database and relaxing it with the learned potential PET-OMat"}, "values": {"infrared_active_lines": 11, "strongest_line_cm-1": 892, "its_intensity_km_per_mol": 2701, "total_intensity_km_per_mol": 8086, "highest_polar_longitudinal_frequency_cm-1": 1049, "lines": [{"frequency_cm-1": 74, "symmetry": "E (⊥ c)", "relative_intensity": 3, "raman_active": true, "kinetic_energy": "O 56%, Y 27%, Cr 18%"}, {"frequency_cm-1": 145, "symmetry": "E (⊥ c)", "relative_intensity": 2, "raman_active": true, "kinetic_energy": "O 81%, Y 17%", "motion": "turns CrO₄ groups"}, {"frequency_cm-1": 187, "symmetry": "E (⊥ c)", "relative_intensity": 8, "raman_active": true, "kinetic_energy": "Y 84%"}, {"frequency_cm-1": 215, "symmetry": "B2 (∥ c)", "relative_intensity": 15, "raman_active": true, "kinetic_energy": "O 43%, Y 37%, Cr 19%", "motion": "shifts CrO₄ groups"}, {"frequency_cm-1": 216, "symmetry": "A2", "relative_intensity": null, "raman_active": false, "kinetic_energy": "O 100%", "motion": "turns CrO₄ groups"}, {"frequency_cm-1": 256, "symmetry": "A1", "relative_intensity": null, "raman_active": true, "kinetic_energy": "Y 96%"}, {"frequency_cm-1": 325, "symmetry": "B1", "relative_intensity": null, "raman_active": true, "kinetic_energy": "O 100%"}, {"frequency_cm-1": 351, "symmetry": "E (⊥ c)", "relative_intensity": 78, "raman_active": true, "kinetic_energy": "O 78%", "motion": "stretches Y–O"}, {"frequency_cm-1": 356, "symmetry": "E (⊥ c)", "relative_intensity": 19, "raman_active": true, "kinetic_energy": "O 75%, Cr 23%", "motion": "bends CrO₄ groups"}, {"frequency_cm-1": 388, "symmetry": "B1", "relative_intensity": null, "raman_active": true, "kinetic_energy": "O 100%", "motion": "bends CrO₄ groups"}, {"frequency_cm-1": 390, "symmetry": "B2 (∥ c)", "relative_intensity": 0, "raman_active": true, "kinetic_energy": "O 68%, Cr 32%", "motion": "bends CrO₄ groups"}, {"frequency_cm-1": 393, "symmetry": "A1", "relative_intensity": null, "raman_active": true, "kinetic_energy": "O 96%", "motion": "bends CrO₄ groups"}, {"frequency_cm-1": 445, "symmetry": "B2 (∥ c)", "relative_intensity": 32, "raman_active": true, "kinetic_energy": "O 91%", "motion": "stretches Y–O"}, {"frequency_cm-1": 484, "symmetry": "E (⊥ c)", "relative_intensity": 0, "raman_active": true, "kinetic_energy": "O 99%", "motion": "stretches Y–O"}, {"frequency_cm-1": 892, "symmetry": "E (⊥ c)", "relative_intensity": 100, "raman_active": true, "kinetic_energy": "O 67%, Cr 33%", "motion": "stretches Cr–O antisymmetrically"}, {"frequency_cm-1": 961, "symmetry": "A1", "relative_intensity": null, "raman_active": true, "kinetic_energy": "O 100%", "motion": "stretches Cr–O symmetrically"}, {"frequency_cm-1": 980, "symmetry": "B2 (∥ c)", "relative_intensity": 43, "raman_active": true, "kinetic_energy": "O 68%, Cr 32%", "motion": "stretches Cr–O antisymmetrically"}]}, "ground_state": {"method": "r²SCAN", "program": "dft", "energy_above_hull_meV_per_atom": 8, "magnetic_order": "none"}, "notes_on_the_results": {"notes": ["The Born charges, as means over directions and each element's atoms, are 4.15 for Y, 3.49 for Cr and −1.96 for O. A line's dipole needn't follow from the mean Born charges, since their principal values run from −3.90 to −0.53 for O.", "The remaining notes are on the crystal's structure and ground state.", "The crystal lies 8 meV per atom above another structure of this formula, one built by analogy with a form of La₂CrO₆, in space group C2/c."]}, "run_times": {"this_property": ["r²SCAN DFPT Γ-point phonons, permittivity and Born charges with their ground state (9 atoms, 147 k-points, further k-points of its own for the field's response): 13 s on 16 vCPUs (AMD EPYC)."]}}